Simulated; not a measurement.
{"material": "amorphous Ge₀.₉Ta₀.₁O₁.₇₆N₀.₂ on GaN", "family": "amorphous insulators on GaN and silicon carbide", "design": {"channel": "GaN", "host": "Ge", "guest": "Ta", "share": 0.1, "nitrogen": 0.1}, "what": "one periodic stack of amorphous Ge₀.₉Ta₀.₁O₁.₇₆N₀.₂ and GaN(0001), with two interfaces", "formula": "Ga120Ta4Ge36H18N128O79", "method": "Quenched from the melt with the learned potential PET-MAD, and partly relaxed in r²SCAN with the channel's inner planes held. The barriers use this stack's line-up, HSE06 edges for the channel, and dielectric-dependent PBE0 edges for the vibrating glass. The channel is two mirrored halves, whose backs are capped with hydrogen and face each other across a gap.", "check_against_measurements": {"summary": "Barriers for holes were compared with 18 photoemission values from three groups, mostly of simple oxides on GaN. A change of insulator within one group's values was 0.63 eV off, against 1.03 eV for predicting no change, but among the metal oxides alone it was hardly better than predicting no change. Barriers for electrons failed the same check (1.6 eV off, no better than no change), and oxynitrides, the interface's own dipole and the other properties are unchecked.", "properties": {"barrier for holes": {"bar": "missed, with an error in a change of 0.63 eV, where 0.5 was allowed and predicting no change gives 1.03", "least_change_taken_as_resolved": "0.65 eV"}}, "failed": {"barrier for electrons": "an error in a change of 1.63 eV, against a bar of 0.50 and 1.60 for predicting no change"}}, "caveats": ["By our own rule, a cell is partly crystallised if its cations' strongest Bragg peak is over half a perfect crystal's. Glassy ones have 0.15 to 0.4 of it, and some lie between.", "The hybrid's gaps of these glasses can miss those of real films by about 2 eV either way. Silica's is 9.9 eV against a measured 8.9 (Afanas'ev and Stesmans, 2000), and MgO's barriers on GaN are 2.3 eV for holes and 0.1 for electrons, against a measured 1.2 and 2.8 (Supardan and colleagues, 2019)."], "caution": "Some of these results are doubtful; see the notes after them.", "quench_ps": 13.8, "partly_crystallised": false, "strongest_bragg_peak_of_the_cations": 0.201, "barriers_ev": {"electrons": 0.873, "holes": 1.731}, "r2scan_gap_at_one_k_point_ev": 0.92, "largest_force_left_ev_angstrom": 0.079, "structure_from_learned_potential": {"lattice_angstrom": [[9.567, 5.524, 0.0], [-9.567, 5.524, 0.0], [0.0, 0.0, 48.768]], "sites_fractional": [["Ga", 0.0005, 0.5012, 0.5755], ["Ga", 0.1687, 0.8317, 0.573], ["Ga", 0.9985, 0.9916, 0.5778], ["Ga", 0.1653, 0.33, 0.5776], ["Ga", 0.3364, 0.6664, 0.5752], ["Ga", 0.3333, 0.166, 0.5732], ["Ga", 0.4989, 0.4973, 0.5762], ["Ga", 0.6652, 0.8312, 0.5768], ["Ga", 0.5052, 0.9985, 0.5742], ["Ga", 0.6688, 0.3314, 0.5736], ["Ga", 0.8319, 0.6634, 0.577], ["Ga", 0.8344, 0.164, 0.5762], ["N", 0.169, 0.6661, 0.5613], ["N", 0.3356, 0.9997, 0.5616], ["N", 0.1638, 0.1614, 0.5629], ["N", 0.3315, 0.4959, 0.5632], ["N", 0.5012, 0.8313, 0.5616], ["N", 0.4996, 0.3316, 0.5612], ["N", 0.665, 0.664, 0.563], ["N", 0.8338, 0.9952, 0.5628], ["N", 0.6704, 0.165, 0.5617], ["N", 0.8343, 0.5005, 0.5621], ["N", 0.0003, 0.8296, 0.5626], ["N", 0.0007, 0.3338, 0.5629], ["Ga", 0.167, 0.6661, 0.5218], ["Ga", 0.3339, 0.0001, 0.5217], ["Ga", 0.1653, 0.1658, 0.5227], ["Ga", 0.3327, 0.4988, 0.5229], ["Ga", 0.5005, 0.8327, 0.5221], ["Ga", 0.5001, 0.3338, 0.5218], ["Ga", 0.6665, 0.6665, 0.523], ["Ga", 0.8332, 0.9989, 0.523], ["Ga", 0.6678, 0.1665, 0.522], ["Ga", 0.8341, 0.501, 0.5223], ["Ga", 0.9993, 0.8332, 0.5225], ["Ga", 0.0001, 0.3332, 0.5229], ["N", 0.0, 0.5, 0.509], ["N", 0.1667, 0.8333, 0.509], ["N", 0.0, 0.0, 0.509], ["N", 0.1667, 0.3333, 0.509], ["N", 0.3333, 0.6667, 0.509], ["N", 0.3333, 0.1667, 0.509], ["N", 0.5, 0.5, 0.509], ["N", 0.6667, 0.8333, 0.509], ["N", 0.5, 0.0, 0.509], ["N", 0.6667, 0.3333, 0.509], ["N", 0.8333, 0.6667, 0.509], ["N", 0.8333, 0.1667, 0.509], ["Ga", 0.0, 0.5, 0.4688], ["Ga", 0.1667, 0.8333, 0.4688], ["Ga", 0.0, 0.0, 0.4688], ["Ga", 0.1667, 0.3333, 0.4688], ["Ga", 0.3333, 0.6667, 0.4688], ["Ga", 0.3333, 0.1667, 0.4688], ["Ga", 0.5, 0.5, 0.4688], ["Ga", 0.6667, 0.8333, 0.4688], ["Ga", 0.5, 0.0, 0.4688], ["Ga", 0.6667, 0.3333, 0.4688], ["Ga", 0.8333, 0.6667, 0.4688], ["Ga", 0.8333, 0.1667, 0.4688], ["N", 0.1667, 0.6667, 0.4557], ["N", 0.3333, 1.0, 0.4557], ["N", 0.1667, 0.1667, 0.4557], ["N", 0.3333, 0.5, 0.4557], ["N", 0.5, 0.8333, 0.4557], ["N", 0.5, 0.3333, 0.4557], ["N", 0.6667, 0.6667, 0.4557], ["N", 0.8333, 1.0, 0.4557], ["N", 0.6667, 0.1667, 0.4557], ["N", 0.8333, 0.5, 0.4557], ["N", 0.0, 0.8333, 0.4557], ["N", 1.0, 0.3333, 0.4557], ["Ga", 0.1667, 0.6667, 0.4156], ["Ga", 0.3333, 1.0, 0.4156], ["Ga", 0.1667, 0.1667, 0.4156], ["Ga", 0.3333, 0.5, 0.4156], ["Ga", 0.5, 0.8333, 0.4156], ["Ga", 0.5, 0.3333, 0.4156], ["Ga", 0.6667, 0.6667, 0.4156], ["Ga", 0.8333, 1.0, 0.4156], ["Ga", 0.6667, 0.1667, 0.4156], ["Ga", 0.8333, 0.5, 0.4156], ["Ga", 0.0, 0.8333, 0.4156], ["Ga", 1.0, 0.3333, 0.4156], ["N", 0.0, 0.5, 0.4024], ["N", 0.1667, 0.8333, 0.4024], ["N", 0.0, 0.0, 0.4024], ["N", 0.1667, 0.3333, 0.4024], ["N", 0.3333, 0.6667, 0.4024], ["N", 0.3333, 0.1667, 0.4024], ["N", 0.5, 0.5, 0.4024], ["N", 0.6667, 0.8333, 0.4024], ["N", 0.5, 0.0, 0.4024], ["N", 0.6667, 0.3333, 0.4024], ["N", 0.8333, 0.6667, 0.4024], ["N", 0.8333, 0.1667, 0.4024], ["Ga", 0.0, 0.5, 0.3623], ["Ga", 0.1667, 0.8333, 0.3623], ["Ga", 0.0, 0.0, 0.3623], ["Ga", 0.1667, 0.3333, 0.3623], ["Ga", 0.3333, 0.6667, 0.3623], ["Ga", 0.3333, 0.1667, 0.3623], ["Ga", 0.5, 0.5, 0.3623], ["Ga", 0.6667, 0.8333, 0.3623], ["Ga", 0.5, 0.0, 0.3623], ["Ga", 0.6667, 0.3333, 0.3623], ["Ga", 0.8333, 0.6667, 0.3623], ["Ga", 0.8333, 0.1667, 0.3623], ["N", 0.1667, 0.6667, 0.3492], ["N", 0.3333, 1.0, 0.3492], ["N", 0.1667, 0.1667, 0.3492], ["N", 0.3333, 0.5, 0.3492], ["N", 0.5, 0.8333, 0.3492], ["N", 0.5, 0.3333, 0.3492], ["N", 0.6667, 0.6667, 0.3492], ["N", 0.8333, 1.0, 0.3492], ["N", 0.6667, 0.1667, 0.3492], ["N", 0.8333, 0.5, 0.3492], ["N", 0.0, 0.8333, 0.3492], ["N", 1.0, 0.3333, 0.3492], ["H", 0.3333, 1.0, 0.3283], ["H", 0.1667, 0.1667, 0.3283], ["H", 0.3333, 0.5, 0.3283], ["H", 0.5, 0.8333, 0.3283], ["H", 0.6667, 0.6667, 0.3283], ["H", 0.6667, 0.1667, 0.3283], ["H", 0.8333, 0.5, 0.3283], ["H", 0.0, 0.8333, 0.3283], ["H", 1.0, 0.3333, 0.3283], ["Ga", 0.0052, 0.5055, 0.9999], ["Ga", 0.1672, 0.8316, 0.002], ["Ga", 0.9936, 0.0002, 0.9975], ["Ga", 0.1707, 0.3391, 0.999], ["Ga", 0.3392, 0.6683, 0.9991], ["Ga", 0.332, 0.1609, 0.9998], ["Ga", 0.5033, 0.5001, 0.0009], ["Ga", 0.6692, 0.8364, 0.007], ["Ga", 0.5009, 0.002, 0.0001], ["Ga", 0.6694, 0.3371, 0.9992], ["Ga", 0.8343, 0.6739, 0.0], ["Ga", 0.8359, 0.1722, 0.9998], ["N", 0.1722, 0.6652, 0.0137], ["N", 0.3347, 0.9974, 0.014], ["N", 0.1651, 0.1665, 0.0109], ["N", 0.3382, 0.5029, 0.0132], ["N", 0.4982, 0.8364, 0.0141], ["N", 0.4989, 0.3291, 0.0128], ["N", 0.6678, 0.6661, 0.0152], ["N", 0.837, 0.0085, 0.0145], ["N", 0.6658, 0.1688, 0.0126], ["N", 0.8373, 0.5068, 0.0128], ["N", 0.0009, 0.8381, 0.0126], ["N", 0.0037, 0.3378, 0.013], ["Ga", 0.1673, 0.6657, 0.0533], ["Ga", 0.3339, 0.9998, 0.0536], ["Ga", 0.166, 0.1665, 0.052], ["Ga", 0.3338, 0.5005, 0.053], ["Ga", 0.4978, 0.8334, 0.0539], ["Ga", 0.5, 0.3322, 0.0529], ["Ga", 0.6668, 0.665, 0.0544], ["Ga", 0.836, 0.0032, 0.0539], ["Ga", 0.6667, 0.167, 0.0528], ["Ga", 0.8341, 0.501, 0.0528], ["Ga", 0.9996, 0.8343, 0.0529], ["Ga", 0.0009, 0.3343, 0.0528], ["N", 0.0, 0.5, 0.0664], ["N", 0.1667, 0.8333, 0.0664], ["N", 0.0, 0.0, 0.0664], ["N", 0.1667, 0.3333, 0.0664], ["N", 0.3333, 0.6667, 0.0664], ["N", 0.3333, 0.1667, 0.0664], ["N", 0.5, 0.5, 0.0664], ["N", 0.6667, 0.8333, 0.0664], ["N", 0.5, 0.0, 0.0664], ["N", 0.6667, 0.3333, 0.0664], ["N", 0.8333, 0.6667, 0.0664], ["N", 0.8333, 0.1667, 0.0664], ["Ga", 0.0, 0.5, 0.1065], ["Ga", 0.1667, 0.8333, 0.1065], ["Ga", 0.0, 0.0, 0.1065], ["Ga", 0.1667, 0.3333, 0.1065], ["Ga", 0.3333, 0.6667, 0.1065], ["Ga", 0.3333, 0.1667, 0.1065], ["Ga", 0.5, 0.5, 0.1065], ["Ga", 0.6667, 0.8333, 0.1065], ["Ga", 0.5, 0.0, 0.1065], ["Ga", 0.6667, 0.3333, 0.1065], ["Ga", 0.8333, 0.6667, 0.1065], ["Ga", 0.8333, 0.1667, 0.1065], ["N", 0.1667, 0.6667, 0.1196], ["N", 0.3333, 1.0, 0.1196], ["N", 0.1667, 0.1667, 0.1196], ["N", 0.3333, 0.5, 0.1196], ["N", 0.5, 0.8333, 0.1196], ["N", 0.5, 0.3333, 0.1196], ["N", 0.6667, 0.6667, 0.1196], ["N", 0.8333, 1.0, 0.1196], ["N", 0.6667, 0.1667, 0.1196], ["N", 0.8333, 0.5, 0.1196], ["N", 0.0, 0.8333, 0.1196], ["N", 1.0, 0.3333, 0.1196], ["Ga", 0.1667, 0.6667, 0.1598], ["Ga", 0.3333, 1.0, 0.1598], ["Ga", 0.1667, 0.1667, 0.1598], ["Ga", 0.3333, 0.5, 0.1598], ["Ga", 0.5, 0.8333, 0.1598], ["Ga", 0.5, 0.3333, 0.1598], ["Ga", 0.6667, 0.6667, 0.1598], ["Ga", 0.8333, 1.0, 0.1598], ["Ga", 0.6667, 0.1667, 0.1598], ["Ga", 0.8333, 0.5, 0.1598], ["Ga", 0.0, 0.8333, 0.1598], ["Ga", 1.0, 0.3333, 0.1598], ["N", 0.0, 0.5, 0.1729], ["N", 0.1667, 0.8333, 0.1729], ["N", 0.0, 0.0, 0.1729], ["N", 0.1667, 0.3333, 0.1729], ["N", 0.3333, 0.6667, 0.1729], ["N", 0.3333, 0.1667, 0.1729], ["N", 0.5, 0.5, 0.1729], ["N", 0.6667, 0.8333, 0.1729], ["N", 0.5, 0.0, 0.1729], ["N", 0.6667, 0.3333, 0.1729], ["N", 0.8333, 0.6667, 0.1729], ["N", 0.8333, 0.1667, 0.1729], ["Ga", 0.0, 0.5, 0.213], ["Ga", 0.1667, 0.8333, 0.213], ["Ga", 0.0, 0.0, 0.213], ["Ga", 0.1667, 0.3333, 0.213], ["Ga", 0.3333, 0.6667, 0.213], ["Ga", 0.3333, 0.1667, 0.213], ["Ga", 0.5, 0.5, 0.213], ["Ga", 0.6667, 0.8333, 0.213], ["Ga", 0.5, 0.0, 0.213], ["Ga", 0.6667, 0.3333, 0.213], ["Ga", 0.8333, 0.6667, 0.213], ["Ga", 0.8333, 0.1667, 0.213], ["N", 0.1667, 0.6667, 0.2262], ["N", 0.3333, 1.0, 0.2262], ["N", 0.1667, 0.1667, 0.2262], ["N", 0.3333, 0.5, 0.2262], ["N", 0.5, 0.8333, 0.2262], ["N", 0.5, 0.3333, 0.2262], ["N", 0.6667, 0.6667, 0.2262], ["N", 0.8333, 1.0, 0.2262], ["N", 0.6667, 0.1667, 0.2262], ["N", 0.8333, 0.5, 0.2262], ["N", 0.0, 0.8333, 0.2262], ["N", 1.0, 0.3333, 0.2262], ["H", 0.3333, 1.0, 0.2471], ["H", 0.1667, 0.1667, 0.2471], ["H", 0.3333, 0.5, 0.2471], ["H", 0.5, 0.8333, 0.2471], ["H", 0.6667, 0.6667, 0.2471], ["H", 0.6667, 0.1667, 0.2471], ["H", 0.8333, 0.5, 0.2471], ["H", 0.0, 0.8333, 0.2471], ["H", 1.0, 0.3333, 0.2471], ["O", 0.3208, 0.6657, 0.6127], ["O", 0.3412, 0.0043, 0.6593], ["O", 0.6214, 0.6886, 0.7949], ["O", 0.6679, 0.5441, 0.6896], ["O", 0.147, 0.7838, 0.966], ["Ge", 0.1753, 0.6645, 0.6252], ["O", 0.3705, 0.4056, 0.6935], ["O", 0.535, 0.3288, 0.6594], ["O", 0.3061, 0.0949, 0.9641], ["O", 0.6329, 0.4932, 0.7656], ["O", 0.1192, 0.1647, 0.7772], ["Ge", 0.6114, 0.0933, 0.798], ["N", 0.4802, 0.6803, 0.6677], ["O", 0.2905, 0.8759, 0.9205], ["Ge", 0.0221, 0.6623, 0.6778], ["O", 0.2009, 0.8429, 0.6128], ["Ge", 0.6829, 0.5645, 0.729], ["Ge", 0.939, 0.1917, 0.7274], ["Ge", 0.8453, 0.3494, 0.9479], ["O", 0.0339, 0.6456, 0.7652], ["Ge", 0.7969, 0.1431, 0.6688], ["O", 0.3404, 0.9824, 0.7719], ["O", 0.1035, 0.2503, 0.713], ["O", 0.662, 0.8418, 0.9699], ["O", 0.4161, 0.855, 0.6987], ["O", 0.1804, 0.7894, 0.8156], ["O", 0.6707, 0.8773, 0.839], ["O", 0.561, 0.1642, 0.6998], ["Ge", 0.7961, 0.8541, 0.9431], ["Ta", 0.6778, 0.3494, 0.6836], ["O", 0.3606, 0.1599, 0.6131], ["O", 0.8446, 0.1506, 0.6132], ["Ta", 0.1443, 0.3547, 0.7795], ["Ge", 0.5895, 0.8162, 0.8071], ["O", 0.3708, 0.4336, 0.9183], ["O", 0.3971, 0.1741, 0.9133], ["Ge", 0.0589, 0.075, 0.8178], ["O", 0.122, 0.2653, 0.8211], ["O", 0.9594, 0.1594, 0.6616], ["Ge", 0.0704, 0.6301, 0.7989], ["O", 0.0152, 0.5439, 0.6123], ["O", 0.6246, 0.8099, 0.6132], ["O", 0.4989, 0.9997, 0.6119], ["Ge", 0.2898, 0.5032, 0.9397], ["Ta", 0.1482, 0.6891, 0.9348], ["O", 0.8594, 0.3483, 0.913], ["O", 0.2018, 0.0472, 0.8212], ["O", 0.6469, 0.2094, 0.7705], ["O", 0.6455, 0.5074, 0.8337], ["O", 0.4637, 0.0412, 0.8201], ["Ge", 0.6682, 0.5074, 0.9485], ["Ge", 0.2781, 0.0428, 0.7448], ["Ge", 0.3195, 0.2729, 0.9026], ["Ge", 0.9919, 0.1474, 0.6263], ["O", 0.1912, 0.5549, 0.9188], ["Ge", 0.5221, 0.5728, 0.6891], ["O", 0.1869, 0.3696, 0.9621], ["O", 0.9963, 0.6642, 0.9147], ["O", 0.4937, 0.9828, 0.9587], ["Ge", 0.3642, 0.0368, 0.9375], ["O", 0.747, 0.2636, 0.6596], ["N", 0.1768, 0.6653, 0.6621], ["Ge", 0.3559, 0.0007, 0.6245], ["O", 0.7951, 0.6835, 0.9616], ["O", 0.0847, 0.7173, 0.7114], ["O", 0.6482, 0.8547, 0.9224], ["Ge", 0.1531, 0.324, 0.8575], ["O", 0.8356, 0.2028, 0.963], ["N", 0.3631, 0.6794, 0.9586], ["O", 0.3622, 0.4649, 0.8041], ["O", 0.8709, 0.833, 0.9124], ["Ge", 0.0148, 0.7484, 0.7401], ["Ge", 0.7892, 0.0528, 0.8441], ["Ge", 0.8514, 0.2962, 0.8792], ["N", 0.9944, 0.9866, 0.6174], ["O", 0.9435, 0.9774, 0.9611], ["Ge", 0.9846, 0.9985, 0.7633], ["O", 0.8183, 0.1883, 0.7052], ["Ta", 0.5468, 0.4896, 0.8013], ["O", 0.0023, 0.5068, 0.9607], ["O", 0.1438, 0.2932, 0.6145], ["O", 0.6505, 0.9785, 0.6636], ["Ge", 0.2914, 0.9663, 0.8067], ["O", 0.8743, 0.6724, 0.866], ["N", 0.6975, 0.3681, 0.9605], ["O", 0.7743, 0.8119, 0.6594], ["O", 0.2483, 0.5667, 0.7082], ["O", 0.6604, 0.3342, 0.6107], ["N", 0.0906, 0.9309, 0.7511], ["O", 0.4776, 0.4576, 0.6134], ["O", 0.2766, 0.4318, 0.7518], ["Ge", 0.3296, 0.6927, 0.682], ["O", 0.0188, 0.3565, 0.8667], ["Ge", 0.2521, 0.4148, 0.7154], ["O", 0.7621, 0.1143, 0.8757], ["Ge", 0.9016, 0.8194, 0.6361], ["O", 0.6112, 0.9455, 0.784], ["O", 0.8759, 0.0242, 0.7416], ["Ge", 0.2999, 0.57, 0.8215], ["O", 0.4911, 0.3006, 0.7949], ["O", 0.5578, 0.619, 0.725], ["O", 0.8716, 0.5016, 0.684], ["O", 0.7623, 0.1574, 0.8197], ["O", 0.2802, 0.9936, 0.7118], ["Ge", 0.5165, 0.3331, 0.6239], ["Ge", 0.5275, 0.8374, 0.9479], ["O", 0.9196, 0.9452, 0.797], ["Ge", 0.8062, 0.5253, 0.8446], ["O", 0.2848, 0.5036, 0.8544], ["Ge", 0.6297, 0.8237, 0.648], ["O", 0.9085, 0.5514, 0.816], ["O", 0.8308, 0.6774, 0.6141], ["O", 0.415, 0.7442, 0.8182], ["O", 0.3911, 0.2239, 0.745], ["O", 0.7676, 0.3747, 0.8627], ["O", 0.6954, 0.5359, 0.9131], ["O", 0.0047, 0.7903, 0.6604], ["N", 0.1445, 0.5137, 0.8007], ["O", 0.9517, 0.0575, 0.8472], ["Ge", 0.5602, 0.2997, 0.7598], ["O", 0.6651, 0.3889, 0.7266], ["Ge", 0.4144, 0.0077, 0.691], ["Ge", 0.8544, 0.6773, 0.901], ["O", 0.8421, 0.7096, 0.7374], ["O", 0.9853, 0.3008, 0.7581], ["O", 0.5173, 0.4906, 0.9636], ["N", 0.2037, 0.2153, 0.8759]]}, "structure_after_r2scan": {"lattice_angstrom": [[9.567, 5.524, 0.0], [-9.567, 5.524, 0.0], [0.0, 0.0, 48.768]], "sites_fractional": [["Ga", 0.0001, 0.5014, 0.5752], ["Ga", 0.1683, 0.832, 0.5729], ["Ga", 0.9982, 0.9923, 0.5774], ["Ga", 0.1645, 0.3301, 0.5772], ["Ga", 0.3359, 0.6664, 0.5751], ["Ga", 0.3332, 0.1663, 0.573], ["Ga", 0.4986, 0.4975, 0.5758], ["Ga", 0.665, 0.8315, 0.5765], ["Ga", 0.5044, 0.9986, 0.5744], ["Ga", 0.6688, 0.3319, 0.5734], ["Ga", 0.8319, 0.6644, 0.5766], ["Ga", 0.8338, 0.164, 0.5759], ["N", 0.1689, 0.6667, 0.5613], ["N", 0.3352, 1.0, 0.5617], ["N", 0.164, 0.1621, 0.5628], ["N", 0.3312, 0.4963, 0.5631], ["N", 0.5007, 0.8317, 0.5616], ["N", 0.4994, 0.3316, 0.5612], ["N", 0.6649, 0.6644, 0.5629], ["N", 0.8335, 0.9954, 0.5626], ["N", 0.6695, 0.1649, 0.5618], ["N", 0.8341, 0.5011, 0.562], ["N", 0.0005, 0.8304, 0.5625], ["N", 0.0002, 0.334, 0.5627], ["Ga", 0.167, 0.6662, 0.5218], ["Ga", 0.334, 0.0002, 0.5217], ["Ga", 0.1653, 0.1659, 0.5226], ["Ga", 0.3327, 0.499, 0.5228], ["Ga", 0.5004, 0.8329, 0.5221], ["Ga", 0.5001, 0.3338, 0.5217], ["Ga", 0.6664, 0.6666, 0.5229], ["Ga", 0.8331, 0.999, 0.5228], ["Ga", 0.6677, 0.1664, 0.522], ["Ga", 0.834, 0.5011, 0.5222], ["Ga", 0.9993, 0.8333, 0.5224], ["Ga", 0.0001, 0.3335, 0.5228], ["N", 0.0, 0.5, 0.509], ["N", 0.1667, 0.8333, 0.509], ["N", 0.0, 0.0, 0.509], ["N", 0.1667, 0.3333, 0.509], ["N", 0.3333, 0.6667, 0.509], ["N", 0.3333, 0.1667, 0.509], ["N", 0.5, 0.5, 0.509], ["N", 0.6667, 0.8333, 0.509], ["N", 0.5, 0.0, 0.509], ["N", 0.6667, 0.3333, 0.509], ["N", 0.8333, 0.6667, 0.509], ["N", 0.8333, 0.1667, 0.509], ["Ga", 0.0, 0.5, 0.4688], ["Ga", 0.1667, 0.8333, 0.4688], ["Ga", 0.0, 0.0, 0.4688], ["Ga", 0.1667, 0.3333, 0.4688], ["Ga", 0.3333, 0.6667, 0.4688], ["Ga", 0.3333, 0.1667, 0.4688], ["Ga", 0.5, 0.5, 0.4688], ["Ga", 0.6667, 0.8333, 0.4688], ["Ga", 0.5, 0.0, 0.4688], ["Ga", 0.6667, 0.3333, 0.4688], ["Ga", 0.8333, 0.6667, 0.4688], ["Ga", 0.8333, 0.1667, 0.4688], ["N", 0.1667, 0.6667, 0.4557], ["N", 0.3333, 1.0, 0.4557], ["N", 0.1667, 0.1667, 0.4557], ["N", 0.3333, 0.5, 0.4557], ["N", 0.5, 0.8333, 0.4557], ["N", 0.5, 0.3333, 0.4557], ["N", 0.6667, 0.6667, 0.4557], ["N", 0.8333, 1.0, 0.4557], ["N", 0.6667, 0.1667, 0.4557], ["N", 0.8333, 0.5, 0.4557], ["N", 0.0, 0.8333, 0.4557], ["N", 1.0, 0.3333, 0.4557], ["Ga", 0.1667, 0.6667, 0.4156], ["Ga", 0.3333, 1.0, 0.4156], ["Ga", 0.1667, 0.1667, 0.4156], ["Ga", 0.3333, 0.5, 0.4156], ["Ga", 0.5, 0.8333, 0.4156], ["Ga", 0.5, 0.3333, 0.4156], ["Ga", 0.6667, 0.6667, 0.4156], ["Ga", 0.8333, 1.0, 0.4156], ["Ga", 0.6667, 0.1667, 0.4156], ["Ga", 0.8333, 0.5, 0.4156], ["Ga", 0.0, 0.8333, 0.4156], ["Ga", 1.0, 0.3333, 0.4156], ["N", 0.0, 0.5, 0.4024], ["N", 0.1667, 0.8333, 0.4024], ["N", 0.0, 0.0, 0.4024], ["N", 0.1667, 0.3333, 0.4024], ["N", 0.3333, 0.6667, 0.4024], ["N", 0.3333, 0.1667, 0.4024], ["N", 0.5, 0.5, 0.4024], ["N", 0.6667, 0.8333, 0.4024], ["N", 0.5, 0.0, 0.4024], ["N", 0.6667, 0.3333, 0.4024], ["N", 0.8333, 0.6667, 0.4024], ["N", 0.8333, 0.1667, 0.4024], ["Ga", 0.0, 0.5, 0.3623], ["Ga", 0.1667, 0.8333, 0.3623], ["Ga", 0.0, 0.0, 0.3623], ["Ga", 0.1667, 0.3333, 0.3623], ["Ga", 0.3333, 0.6667, 0.3623], ["Ga", 0.3333, 0.1667, 0.3623], ["Ga", 0.5, 0.5, 0.3623], ["Ga", 0.6667, 0.8333, 0.3623], ["Ga", 0.5, 0.0, 0.3623], ["Ga", 0.6667, 0.3333, 0.3623], ["Ga", 0.8333, 0.6667, 0.3623], ["Ga", 0.8333, 0.1667, 0.3623], ["N", 0.1667, 0.6667, 0.3492], ["N", 0.3333, 1.0, 0.3492], ["N", 0.1667, 0.1667, 0.3492], ["N", 0.3333, 0.5, 0.3492], ["N", 0.5, 0.8333, 0.3492], ["N", 0.5, 0.3333, 0.3492], ["N", 0.6667, 0.6667, 0.3492], ["N", 0.8333, 1.0, 0.3492], ["N", 0.6667, 0.1667, 0.3492], ["N", 0.8333, 0.5, 0.3492], ["N", 0.0, 0.8333, 0.3492], ["N", 1.0, 0.3333, 0.3492], ["H", 0.3333, 1.0, 0.3283], ["H", 0.1667, 0.1667, 0.3283], ["H", 0.3333, 0.5, 0.3283], ["H", 0.5, 0.8333, 0.3283], ["H", 0.6667, 0.6667, 0.3283], ["H", 0.6667, 0.1667, 0.3283], ["H", 0.8333, 0.5, 0.3283], ["H", 0.0, 0.8333, 0.3283], ["H", 1.0, 0.3333, 0.3283], ["Ga", 0.0031, 0.5049, 0.9999], ["Ga", 0.1654, 0.8308, 0.0016], ["Ga", 0.9929, 0.0008, 0.9974], ["Ga", 0.1691, 0.3386, 0.9989], ["Ga", 0.3378, 0.6681, 0.999], ["Ga", 0.33, 0.1601, 0.9996], ["Ga", 0.5012, 0.5, 0.0007], ["Ga", 0.6681, 0.8367, 0.0068], ["Ga", 0.4997, 0.0023, 1.0], ["Ga", 0.6673, 0.3373, 0.9991], ["Ga", 0.8328, 0.6739, 0.0], ["Ga", 0.8343, 0.1717, 0.9994], ["N", 0.1706, 0.6649, 0.0135], ["N", 0.3331, 0.9968, 0.0137], ["N", 0.1643, 0.1666, 0.0109], ["N", 0.3367, 0.5028, 0.0131], ["N", 0.4969, 0.8366, 0.0139], ["N", 0.497, 0.3291, 0.0126], ["N", 0.6663, 0.6664, 0.015], ["N", 0.8361, 0.0087, 0.0144], ["N", 0.6646, 0.1691, 0.0125], ["N", 0.8358, 0.5068, 0.0127], ["N", 0.9999, 0.838, 0.0125], ["N", 0.002, 0.3374, 0.0128], ["Ga", 0.1672, 0.6656, 0.0533], ["Ga", 0.3338, 0.9997, 0.0535], ["Ga", 0.1659, 0.1665, 0.0521], ["Ga", 0.3336, 0.5005, 0.0531], ["Ga", 0.4976, 0.8336, 0.0539], ["Ga", 0.4997, 0.3323, 0.0529], ["Ga", 0.6667, 0.6651, 0.0544], ["Ga", 0.836, 0.0033, 0.0539], ["Ga", 0.6665, 0.167, 0.0529], ["Ga", 0.834, 0.5011, 0.0529], ["Ga", 0.9994, 0.8342, 0.0529], ["Ga", 0.0005, 0.334, 0.0528], ["N", 0.0, 0.5, 0.0664], ["N", 0.1667, 0.8333, 0.0664], ["N", 0.0, 0.0, 0.0664], ["N", 0.1667, 0.3333, 0.0664], ["N", 0.3333, 0.6667, 0.0664], ["N", 0.3333, 0.1667, 0.0664], ["N", 0.5, 0.5, 0.0664], ["N", 0.6667, 0.8333, 0.0664], ["N", 0.5, 0.0, 0.0664], ["N", 0.6667, 0.3333, 0.0664], ["N", 0.8333, 0.6667, 0.0664], ["N", 0.8333, 0.1667, 0.0664], ["Ga", 0.0, 0.5, 0.1065], ["Ga", 0.1667, 0.8333, 0.1065], ["Ga", 0.0, 0.0, 0.1065], ["Ga", 0.1667, 0.3333, 0.1065], ["Ga", 0.3333, 0.6667, 0.1065], ["Ga", 0.3333, 0.1667, 0.1065], ["Ga", 0.5, 0.5, 0.1065], ["Ga", 0.6667, 0.8333, 0.1065], ["Ga", 0.5, 0.0, 0.1065], ["Ga", 0.6667, 0.3333, 0.1065], ["Ga", 0.8333, 0.6667, 0.1065], ["Ga", 0.8333, 0.1667, 0.1065], ["N", 0.1667, 0.6667, 0.1196], ["N", 0.3333, 1.0, 0.1196], ["N", 0.1667, 0.1667, 0.1196], ["N", 0.3333, 0.5, 0.1196], ["N", 0.5, 0.8333, 0.1196], ["N", 0.5, 0.3333, 0.1196], ["N", 0.6667, 0.6667, 0.1196], ["N", 0.8333, 1.0, 0.1196], ["N", 0.6667, 0.1667, 0.1196], ["N", 0.8333, 0.5, 0.1196], ["N", 0.0, 0.8333, 0.1196], ["N", 1.0, 0.3333, 0.1196], ["Ga", 0.1667, 0.6667, 0.1598], ["Ga", 0.3333, 1.0, 0.1598], ["Ga", 0.1667, 0.1667, 0.1598], ["Ga", 0.3333, 0.5, 0.1598], ["Ga", 0.5, 0.8333, 0.1598], ["Ga", 0.5, 0.3333, 0.1598], ["Ga", 0.6667, 0.6667, 0.1598], ["Ga", 0.8333, 1.0, 0.1598], ["Ga", 0.6667, 0.1667, 0.1598], ["Ga", 0.8333, 0.5, 0.1598], ["Ga", 0.0, 0.8333, 0.1598], ["Ga", 1.0, 0.3333, 0.1598], ["N", 0.0, 0.5, 0.1729], ["N", 0.1667, 0.8333, 0.1729], ["N", 0.0, 0.0, 0.1729], ["N", 0.1667, 0.3333, 0.1729], ["N", 0.3333, 0.6667, 0.1729], ["N", 0.3333, 0.1667, 0.1729], ["N", 0.5, 0.5, 0.1729], ["N", 0.6667, 0.8333, 0.1729], ["N", 0.5, 0.0, 0.1729], ["N", 0.6667, 0.3333, 0.1729], ["N", 0.8333, 0.6667, 0.1729], ["N", 0.8333, 0.1667, 0.1729], ["Ga", 0.0, 0.5, 0.213], ["Ga", 0.1667, 0.8333, 0.213], ["Ga", 0.0, 0.0, 0.213], ["Ga", 0.1667, 0.3333, 0.213], ["Ga", 0.3333, 0.6667, 0.213], ["Ga", 0.3333, 0.1667, 0.213], ["Ga", 0.5, 0.5, 0.213], ["Ga", 0.6667, 0.8333, 0.213], ["Ga", 0.5, 0.0, 0.213], ["Ga", 0.6667, 0.3333, 0.213], ["Ga", 0.8333, 0.6667, 0.213], ["Ga", 0.8333, 0.1667, 0.213], ["N", 0.1667, 0.6667, 0.2262], ["N", 0.3333, 1.0, 0.2262], ["N", 0.1667, 0.1667, 0.2262], ["N", 0.3333, 0.5, 0.2262], ["N", 0.5, 0.8333, 0.2262], ["N", 0.5, 0.3333, 0.2262], ["N", 0.6667, 0.6667, 0.2262], ["N", 0.8333, 1.0, 0.2262], ["N", 0.6667, 0.1667, 0.2262], ["N", 0.8333, 0.5, 0.2262], ["N", 0.0, 0.8333, 0.2262], ["N", 1.0, 0.3333, 0.2262], ["H", 0.3333, 1.0, 0.2471], ["H", 0.1667, 0.1667, 0.2471], ["H", 0.3333, 0.5, 0.2471], ["H", 0.5, 0.8333, 0.2471], ["H", 0.6667, 0.6667, 0.2471], ["H", 0.6667, 0.1667, 0.2471], ["H", 0.8333, 0.5, 0.2471], ["H", 0.0, 0.8333, 0.2471], ["H", 1.0, 0.3333, 0.2471], ["O", 0.3193, 0.6665, 0.6125], ["O", 0.3416, 0.0068, 0.6599], ["O", 0.6202, 0.6953, 0.7945], ["O", 0.6689, 0.5472, 0.6901], ["O", 0.1478, 0.7861, 0.9655], ["Ge", 0.1738, 0.6649, 0.6252], ["O", 0.3744, 0.4089, 0.6949], ["O", 0.5375, 0.3325, 0.6595], ["O", 0.3052, 0.0971, 0.9636], ["O", 0.6294, 0.4997, 0.766], ["O", 0.1209, 0.1706, 0.7785], ["Ge", 0.6113, 0.0992, 0.7988], ["N", 0.4799, 0.6801, 0.6673], ["O", 0.288, 0.8719, 0.9201], ["Ge", 0.0228, 0.6645, 0.6782], ["O", 0.1999, 0.8436, 0.6128], ["Ge", 0.6847, 0.5699, 0.7296], ["Ge", 0.9395, 0.1935, 0.7279], ["Ge", 0.8409, 0.3501, 0.948], ["O", 0.0404, 0.652, 0.7654], ["Ge", 0.7951, 0.1436, 0.669], ["O", 0.3424, 0.9887, 0.7734], ["O", 0.1035, 0.2534, 0.7131], ["O", 0.6627, 0.8483, 0.9698], ["O", 0.4183, 0.856, 0.6983], ["O", 0.1812, 0.796, 0.8165], ["O", 0.67, 0.8815, 0.8392], ["O", 0.5611, 0.1668, 0.7], ["Ge", 0.7956, 0.8554, 0.9434], ["Ta", 0.6781, 0.3523, 0.6841], ["O", 0.3606, 0.16, 0.6132], ["O", 0.8424, 0.1492, 0.6129], ["Ta", 0.1431, 0.3597, 0.7805], ["Ge", 0.587, 0.8206, 0.8075], ["O", 0.3676, 0.4318, 0.9179], ["O", 0.3896, 0.1654, 0.9126], ["Ge", 0.0601, 0.082, 0.8191], ["O", 0.1222, 0.2716, 0.8224], ["O", 0.9574, 0.1614, 0.6615], ["Ge", 0.0716, 0.6372, 0.7996], ["O", 0.0146, 0.545, 0.612], ["O", 0.6248, 0.8109, 0.613], ["O", 0.496, 0.9981, 0.6121], ["Ge", 0.288, 0.502, 0.9399], ["Ta", 0.1454, 0.6869, 0.9346], ["O", 0.853, 0.3522, 0.9129], ["O", 0.203, 0.0543, 0.8221], ["O", 0.6483, 0.2173, 0.7716], ["O", 0.6453, 0.5139, 0.8339], ["O", 0.4657, 0.049, 0.8212], ["Ge", 0.6656, 0.5098, 0.9484], ["Ge", 0.281, 0.0474, 0.7457], ["Ge", 0.3116, 0.2664, 0.9033], ["Ge", 0.9903, 0.148, 0.6263], ["O", 0.188, 0.552, 0.9188], ["Ge", 0.5242, 0.5775, 0.6897], ["O", 0.1842, 0.3669, 0.9619], ["O", 0.9947, 0.6639, 0.9144], ["O", 0.4911, 0.9827, 0.9581], ["Ge", 0.3602, 0.0316, 0.9377], ["O", 0.7476, 0.2664, 0.6601], ["N", 0.1767, 0.667, 0.6621], ["Ge", 0.3544, 0.0007, 0.6251], ["O", 0.7937, 0.6858, 0.9614], ["O", 0.0858, 0.7211, 0.7116], ["O", 0.6444, 0.8504, 0.9221], ["Ge", 0.1505, 0.3287, 0.8589], ["O", 0.8305, 0.202, 0.9625], ["N", 0.362, 0.6786, 0.9583], ["O", 0.3601, 0.4716, 0.8049], ["O", 0.8711, 0.8366, 0.9126], ["Ge", 0.0185, 0.7541, 0.7405], ["Ge", 0.7876, 0.0564, 0.8447], ["Ge", 0.8475, 0.3003, 0.8793], ["N", 0.9933, 0.9877, 0.6171], ["O", 0.9437, 0.9804, 0.9609], ["Ge", 0.9876, 0.0031, 0.7646], ["O", 0.8164, 0.1858, 0.7057], ["Ta", 0.5444, 0.4962, 0.8018], ["O", 0.9992, 0.5067, 0.9606], ["O", 0.1408, 0.2945, 0.6141], ["O", 0.6488, 0.9803, 0.6629], ["Ge", 0.2932, 0.9734, 0.8081], ["O", 0.8746, 0.678, 0.8663], ["N", 0.6935, 0.3696, 0.9602], ["O", 0.7748, 0.8141, 0.6592], ["O", 0.2481, 0.5674, 0.7081], ["O", 0.659, 0.3339, 0.6105], ["N", 0.0927, 0.9369, 0.7512], ["O", 0.4765, 0.4565, 0.6129], ["O", 0.2744, 0.4342, 0.7527], ["Ge", 0.3296, 0.693, 0.6818], ["O", 0.0145, 0.3617, 0.8665], ["Ge", 0.2533, 0.4171, 0.7161], ["O", 0.7573, 0.1185, 0.8759], ["Ge", 0.9022, 0.821, 0.6359], ["O", 0.6058, 0.9493, 0.7844], ["O", 0.8793, 0.0276, 0.7424], ["Ge", 0.2976, 0.5744, 0.823], ["O", 0.4879, 0.3075, 0.7951], ["O", 0.563, 0.6287, 0.7251], ["O", 0.8729, 0.5034, 0.6844], ["O", 0.7647, 0.1611, 0.8197], ["O", 0.2832, 0.9925, 0.7131], ["Ge", 0.5163, 0.3335, 0.624], ["Ge", 0.5258, 0.8366, 0.9478], ["O", 0.9222, 0.9504, 0.7981], ["Ge", 0.8057, 0.5321, 0.8446], ["O", 0.2839, 0.5073, 0.8559], ["Ge", 0.6296, 0.8248, 0.6478], ["O", 0.906, 0.5621, 0.8155], ["O", 0.8311, 0.6797, 0.6137], ["O", 0.4134, 0.7482, 0.8191], ["O", 0.3935, 0.2283, 0.7447], ["O", 0.7664, 0.3796, 0.862], ["O", 0.6937, 0.5388, 0.913], ["O", 0.0052, 0.7901, 0.66], ["N", 0.1433, 0.5196, 0.802], ["O", 0.9499, 0.0627, 0.848], ["Ge", 0.5609, 0.3067, 0.7604], ["O", 0.6664, 0.3937, 0.7276], ["Ge", 0.4154, 0.0087, 0.6915], ["Ge", 0.8535, 0.6804, 0.9013], ["O", 0.8452, 0.7134, 0.7379], ["O", 0.9866, 0.3038, 0.7586], ["O", 0.5147, 0.4951, 0.9631], ["N", 0.1996, 0.2152, 0.8759]]}, "definitions": "The barrier for holes is the channel's valence edge less the insulator's, and that for electrons is the insulator's conduction edge less the channel's. By our own rule, the glass's valence edge passes over one filled level for every 20 anions, which in oxides usually puts it 0.2 to 0.7 eV under the highest, and with nitrogen can put it further. Its conduction edge passes over up to as many empty levels that are spread over fewer than ten atoms.", "notes_on_the_results": {"known_limit": "Against 12 measured cases on GaN and SiC, ten of this method's conduction edges were within about 0.8 eV, as often high as low. MgO's was about 3 eV too low, and that of an oxide of Al and Ti 1.5 eV too high. So a change in the barrier for electrons between insulators was no better than predicting none. "}, "run_times": ["r²SCAN and HSE06 on the channel's crystal (4 atoms): 11 s on 16 vCPUs (Intel Xeon).", "melt, quench and vibrations of the glass with PET-MAD, 6 runs (115 atoms): 1,172 to 1,412 s each on 4 vCPUs (Intel Xeon).", "r²SCAN relaxation of the glass in the DFT code, 6 runs (115 atoms): 197 to 1,191 s each on 16 vCPUs (AMD EPYC, Intel Xeon).", "levels of the glass in the DFT code, once with HSE06 and twice with dielectric-dependent PBE0, 6 runs (115 atoms): 576 to 759 s each on 16 vCPUs (Intel Xeon).", "melt and quench of the insulator on the channel with PET-MAD, 10 runs (295 atoms): 1,053 to 1,930 s each on 16 vCPUs (AMD EPYC, Intel Xeon).", "r²SCAN relaxation of the stack in the DFT code, 10 runs (385 atoms): 405 to 1,532 s each on 16 vCPUs (AMD EPYC, Intel Xeon)."]}